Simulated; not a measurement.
{"formula": "BaZn3Ge2", "space_group": "C2/m", "property": "Bader charges", "method": {"name": "r²SCAN, with Bader's analysis of the density", "program": "our DFT code", "known_error": "In our tests on over 100 crystals, our DFT code's and VASP's mean charges of an element differed by 0.01 e in the median, and by about 0.3 e at most, in perchlorates, where our DFT code's match a calculation with all the electrons."}, "notes": ["Sites are numbered by element in the order of the structure's list, and are given only where an element's atoms differ by 0.05 e or more.", "A Bader charge is not an oxidation state: in a salt it's usually smaller, and in an alloy it also counts how the atoms share the space.", "Our own script averages the atoms' charges, and gives any maximum of the density on a bond between two like atoms of a non-metal or metalloid to those atoms.", "Electrons between the atoms, as in an electride, count as an atom's unless the density has a maximum there."], "values": {"mean_charges_e": {"Ba": 1.23, "Zn": 0.13, "Ge": -0.82}, "charges_of_unlike_sites_e": {"Zn1": 0.11, "Zn2": 0.16, "Zn3": 0.12, "Ge1": -0.88, "Ge2": -0.76}, "mean_basin_volumes_Å3": {"Ba": 27.1, "Zn": 16.2, "Ge": 25.0}}, "structure": {"cell": {"a": 16.336, "b": 4.251, "c": 7.867, "beta": 113}, "sites": [["Ba", "4i", 0.1492, 0, 0.0665], ["Zn", "4i", 0.0417, 0, 0.3841], ["Zn", "4i", 0.321, 0, 0.5602], ["Zn", "4i", 0.4097, 0, 0.3448], ["Ge", "4i", 0.1928, 0, 0.6685], ["Ge", "4i", 0.4846, 0, 0.8166]], "relaxed_in": "r²SCAN", "starting_structure": "a calculated one from the Alexandria database"}, "ground_state": {"method": "r²SCAN", "program": "our DFT code", "energy_above_hull_meV_per_atom": 78, "magnetic_order": "none"}, "run_times": {"this_property": ["Our DFT code, r²SCAN single point with Bader charges (12 atoms, 384 k-points): 21 s on 16 vCPUs (Intel Xeon)."]}}